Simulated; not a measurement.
{"property": "core-level binding energies and their shifts (XPS)", "surface": "amorphous Si₃N₄ with 4.3 NH₂ and 4.3 NH per nm²", "species": "NH3 (ammonia), adsorbed whole. Its N is bonded to 1 Si of the surface. It donates 1 hydrogen bond.", "structure_from": "r²SCAN+rVV10 in our DFT code relaxed it, after a search with a learned potential. It's the lowest structure found in which the adsorbate stays whole, and its reactions, which may lead lower, weren't searched for. In that functional it lies at -0.61 eV from the clean slab and the free adsorbate.", "series": ["Core levels after adsorption of the hydrides of C, N, O and F on amorphous Si₃N₄ with 4.3 NH₂ and 4.3 NH per nm², changing the element", "Core levels after adsorption of the hydrides of group 15 on amorphous Si₃N₄ with 4.3 NH₂ and 4.3 NH per nm², changing the element", "Core levels after adsorption of ammonia and the methylamines on amorphous Si₃N₄ with 4.3 NH₂ and 4.3 NH per nm², changing the number of methyl groups", "Core levels after adsorption of ammonia and the primary amines, RNH2, on amorphous Si₃N₄ with 4.3 NH₂ and 4.3 NH per nm², changing the group R", "Core levels after adsorption of NHx on amorphous Si₃N₄ with 4.3 NH₂ and 4.3 NH per nm², changing the number of H", "Core levels after adsorption of NH3 on NHx-ended silicon nitride, changing its form and face"], "slab": "The slab was cut from a glass that learned NEP potentials quenched from the melt, and that r²SCAN+rVV10 relaxed to zero stress. Its lower part is held, and the cut bonds there are capped with H. The learned PET-MAD-S 1.6 annealed both the glass and the slab's top, and r²SCAN+rVV10 then chose among several forms. Here its cell has 31 Si, 47 N and 31 H in all, on 1.16 nm², which makes 0.86 of the added species per nm². This is one patch of 1.2 nm² of one glass, whose sites differ from each other and from other patches'. Its top has tetrahedra that share an edge, which may be unusually reactive. The clean face is metastable, as a rearranged form of a slab of 105 atoms lies about 2.9 eV lower in r²SCAN+rVV10.", "definition": "A binding energy is the energy that takes one electron out of that atom's core shell, with the other electrons relaxed and the nuclei held, as in the main line of an X-ray photoelectron spectrum (XPS). It counts from the clean face's vacuum level, with the substrate's own lines held where they are on the clean face, as spectra are aligned in practice. A measured spectrum counts from the sample's Fermi level, and so lies several eV lower, so it's the distances between the lines here, the substrate's included, that compare with one. A shift is this line less the other, so that a positive one is a higher binding energy. Its initial-state part is the change in the depth of the shell's Kohn–Sham level without a hole, and its final-state part is the rest, which is negative where the hole is better screened. Satellites, multiplets and vibrations are left out.", "method": "Plane-wave PAW DFT in VASP 6.6.1, in r²SCAN, HSE06 and PBEsol, all on that one structure, with a cutoff of 450 eV, real-space projectors, Gaussian smearing of 0.05 eV, the Γ point, and the Coulomb kernel cut off across the vacuum. The PAW files are Si_GW, N_GW and H. Each energy is the difference of two self-consistent total energies, with and without the hole (ΔSCF). The hole is spherical and has no spin, and the rest of the core is frozen. The runs have no spin. The electron leaves the slab. Our own classical correction turns the thin slab, with a hole in every cell, into a thick solid with one hole. It treats the hole as a charge in a layered dielectric (after Komsa and Pasquarello, Phys. Rev. Lett. 110, 095505, 2013), whose permittivity is the slab's own answer to a field in r²SCAN. With a hole the bands' fillings are held, with few or no empty bands, so VASP's warnings of too few bands and of their order are expected. The energy is minimised until a step gains under 3 meV, or for at most 16 steps (twice, if those still gain over 30), in PBEsol from the ground state's orbitals, and then in each other functional from the last one's. That aims at the state which grows out of the ground state, though where the hole pulls an empty level down, electrons can drift into it. Charges are Bader's, from critic2, and count the hole's own. They're only a rough guide to a shift, since a hole makes its atom's basin swell, and the border between two atoms of one element moves easily. So a species' gain of Bader electrons overstates what the hole draws from the slab, most of all where its atom is bonded to the surface. A bond here is a distance within about 0.4 Å of the sum of two covalent radii.", "scale": "The calculation gives only differences, so each functional is made to match one measured line of each element, which no shift depends on: N 1s at 405.52 eV in NH3 gas (as given by Jana and Herbert, 2023); Si 2p3/2 at 107.1 eV in SiH4 gas (our estimate from the 107.3 eV that Ozaki et al., 2016 give for Si 2p, which we take for the doublet's centre).", "known_errors": "Our lab check was on OH, water and small molecules on oxides, half of them on TiO₂. r²SCAN missed 14 measured shifts between two lines of one element in one sample by 0.30 eV on average, or 11% of their mean size (HSE06 by 0.31 eV and PBEsol by 0.29 eV), and by 1.1 at most, and had the right sign in 14 of the 14 of 0.2 eV or more. It missed 4 distances between lines of unlike elements by 0.34 eV on average, or 0.16% (HSE06 by 0.26 eV and PBEsol by 0.53 eV), and by 0.5 at most. That met our own marks. It had no case like this one, with such a species on this sort of substrate, so these values' errors may be larger. On the molecules by which we chose the PAW files, r²SCAN's shifts differed on average from those of all-electron PySCF, whose whole core relaxes, by 0.04 eV for N (1%; 8 molecules; 0.02 eV in the final-state part alone) and 0.18 eV for Si (7%; 6 molecules; 0.11 eV in the final-state part alone). In tests on a few insulators and semiconductors, a line moved by 0.03 eV on average and 0.16 at most with the holes twice as far apart, at the same coverage (21 holes, in PBEsol); by 0.03 eV on average and 0.10 at most with a thicker slab (9 holes, in PBEsol); by 0.01 eV on average and 0.08 at most with a finer k-mesh (15 holes, in PBEsol); by 0.03 eV on average and 0.13 at most with a cutoff of 600 eV and exact projectors (9 holes, in r²SCAN). Between our thin slabs of one compound, the distance of the substrate's own lines from each other varies by up to about 0.4 eV (0.7 in SrTiO₃). No shift of a surface species from a free molecule was checked against measurements, and such a one also has the error of the face's vacuum level. The lines are for this coverage, and include the field of the species in the other cells. In three PBEsol tests outside metals, a quarter of the coverage moved a line by 0.14 to 0.37 eV, or 14 to 27% of the species' change to the vacuum level. A line also depends on its structure: bonds 0.02 Å shorter moved one molecule's Hf 4f by 0.22 eV.", "substrate": {"about": "Its own lines are of a hole on one atom near the clean slab's middle, which is only 5 Å under its outermost atoms, moved by their initial-state shifts to the mean of that element's atoms there.", "binding_energy_eV": {"Si 2p3/2": {"r²SCAN": 105.23, "HSE06": 105.27, "PBEsol": 105.11}, "N 1s": {"r²SCAN": 401.02, "HSE06": 401.07, "PBEsol": 401.17}}, "standard_deviation_of_those_atoms'_levels_in_r²SCAN_eV": {"Si": 0.29, "N": 0.36}, "electronic_permittivity_in_the_slab's_middle_in_r²SCAN": 4.1, "change_of_the_vacuum_level_from_the_clean_face's_in_r²SCAN_eV": -0.37}, "lines": [{"line": "N 1s", "atom": "N1", "which_is": "N in NH3, bonded to 3 H, and to Si of the surface", "atoms_like_it_with_itself": 1, "bond_lengths_ang": {"H": [1.01, 1.02, 1.02], "surface Si": [2.05]}, "hydrogen_bonds": ["donated to N, 2.02 Å from the H"], "height_over_the_clean_face's_outermost_heavy_atom_ang": -0.1, "binding_energy_eV": {"r²SCAN": 404.62, "HSE06": 404.67, "PBEsol": 404.52}, "shifts": [{"from": "the substrate's own line", "eV": {"r²SCAN": 3.6, "HSE06": 3.59, "PBEsol": 3.36}, "initial-state_part_in_r²SCAN_eV": 2.41, "final-state_part_in_r²SCAN_eV": 1.19}, {"from": "free NH3's N bonded to 3 H", "eV": {"r²SCAN": -0.9, "HSE06": -0.85, "PBEsol": -1.0}, "initial-state_part_in_r²SCAN_eV": 1.22, "final-state_part_in_r²SCAN_eV": -2.12}], "in_r²SCAN": {"bader_charge_without_and_with_the_hole_e": [-1.39, -1.39], "species'_gain_of_bader_electrons_with_the_hole": 0.21, "correction_for_the_hole's_images_already_included_eV": 2.43}}, {"line": "Si 2p3/2", "atom": "Si2", "which_is": "surface Si bonded to 4 N, and to N of the species", "atoms_like_it_with_itself": 1, "bond_lengths_ang": {"N": [1.76, 1.78, 1.83, 1.85], "species N": [2.05]}, "height_over_the_clean_face's_outermost_heavy_atom_ang": -1.7, "binding_energy_eV": {"r²SCAN": 105.5, "HSE06": 105.55, "PBEsol": 105.37}, "shifts": [{"from": "the substrate's own line", "eV": {"r²SCAN": 0.27, "HSE06": 0.28, "PBEsol": 0.27}, "initial-state_part_in_r²SCAN_eV": 0.24, "final-state_part_in_r²SCAN_eV": 0.03}], "in_r²SCAN": {"bader_charge_without_and_with_the_hole_e": [3.06, 2.88], "correction_for_the_hole's_images_already_included_eV": 2.24}}], "agreement_of_the_functionals": {"shifts_whose_sign_they_agree_on": 3, "shifts_whose_sign_they_disagree_on": 0, "their_mean_span": "0.13 eV, or 8% of the shifts' mean size"}, "clean_face's_top_atoms'_binding_energies_in_r²SCAN_eV": ["N bonded to 2 H and Si, 1.0 Å deep: 402.50", "Si bonded to 4 N, 2.6 Å deep: 105.38", "N bonded to H and 2 Si, 2.2 Å deep: 401.38", "N bonded to 3 Si, 3.2 Å deep: 400.43", "N bonded to 3 Si, 3.0 Å deep: 401.13"], "structure": {"about": "In Å, with z along the outward normal. The atoms with lines are numbered, and the rest of the species and the slab's nearest atoms follow.", "cell_ang": [[10.728, 0.0, 0.0], [0.593, 10.854, 0.0], [0.0, 0.0, 20.0]], "atoms": ["N1 0.00 0.00 0.00", "Si2 -1.11 0.67 -1.59", "H 0.96 0.21 -0.30", "H -0.21 0.48 0.87", "H -0.10 -1.01 0.11", "N -2.56 0.15 -0.75", "N -0.39 2.27 -1.35", "N -0.21 -0.59 -2.56", "N -2.27 1.09 -2.96", "N 1.93 0.70 -2.00", "H 3.13 -0.41 -0.40", "H -2.56 -0.53 -0.01", "Si -3.37 -0.03 -2.28", "H 2.89 1.02 -1.92", "Si 1.00 2.12 -2.43", "H -2.24 -2.71 -0.66", "N 0.10 1.98 -3.90", "Si -1.29 -1.50 -3.59", "Si 1.48 -0.65 -3.08", "Si -1.45 3.68 -1.48", "N 3.70 -1.18 -0.69", "N -2.88 -1.54 -2.94", "N -1.73 -3.58 -0.74", "Si -2.85 2.49 -3.76", "N -2.97 3.63 -2.42"]}, "run_times": ["the ground state of a slab in VASP, in PBEsol and then r²SCAN and then HSE06, with its answer to a field (109 atoms): 500 s on 16 vCPUs (Intel Xeon).", "a core hole of a slab in VASP, in PBEsol and then r²SCAN and then HSE06, 2 runs (109 atoms): 335 to 350 s each on 16 vCPUs (AMD EPYC)."]}